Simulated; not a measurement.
{"formula": "CsMgPdF6", "space_group": "Imma", "property": "magnetic ground state among collinear orders", "method": {"name": "r²SCAN", "program": "dft", "known_error": "On insulators without a U in our tests, it told rightly whether a magnet has a net moment or is an antiferromagnet in 124 of 135, missed measured ordered moments by 0.4 μB on average, and gave an order to 9 of 22 that really have none. Its competing phases and elements may have used any of our builds. Put on one zero, their energies agreed within 0.13 meV per atom in nine of ten, but about one magnetic run in fifty ended in another state."}, "notes": ["The moments are spins alone, and a site's is that within a sphere whose radius is about 0.4 of its atom's shortest bond."], "caution": "Some of these results are doubtful; see the notes after them.", "structure": {"cell": {"a": 7.189, "b": 7.832, "c": 10.274}, "sites": [["Cs", "4e", 0, 0.25, 0.6096], ["Mg", "4c", 0.25, 0.25, 0.25], ["Pd", "4a", 0, 0, 0], ["F", "4e", 0, 0.25, 0.3117], ["F", "4e", 0, 0.25, 0.9138], ["F", "16j", 0.1996, 0.063, 0.1206]], "relaxed_in": "r²SCAN", "starting_structure": "a calculated one from the Alexandria database"}, "values": {"magnetic_order": "antiferromagnetic", "kind_of_order_is_decided_in_this_method": true, "net_moment_μB_per_formula_unit": 0.0, "site_moments_μB": {"Pd": [0.54, -0.54]}, "list_of_orders_from_another_structure_or_filling": [{"order": "the ground state's order (spins opposed in all of the Pd–Pd pairs at 3.96 Å, none at 6.25 Å and none at 7.17 Å)", "energy_meV_per_magnetic_atom": -102}, {"order": "spins opposed in all of the Pd–Pd pairs at 3.96 Å, half at 6.25 Å and all at 7.17 Å", "energy_meV_per_magnetic_atom": -102}, {"order": "spins opposed in all of the Pd–Pd pairs at 3.96 Å, all at 6.25 Å and none at 7.17 Å", "energy_meV_per_magnetic_atom": -102}, {"order": "spins opposed in half of the Pd–Pd pairs at 3.96 Å, half at 6.25 Å and all at 7.17 Å", "energy_meV_per_magnetic_atom": -38}, {"order": "parallel spins (0.1 μB on Pd)", "energy_meV_per_magnetic_atom": 0}]}, "ground_state": {"method": "r²SCAN", "program": "dft", "energy_above_hull_meV_per_atom": 22}, "notes_on_the_results": {"notes": ["By their coarse meshes of k-points, the list's energies can be several meV off.", "The runs in the list of orders had another structure, spin state or filling of the orbitals than the ground state, so their energies don't measure the coupling of its spins.", "Spins are opposed in all of the Pd–Pd pairs at 3.92 Å. The spins form alternating (010) layers, 3.9 Å apart.", "This is the lowest state found from 11 collinear starts. The list's distances and energies, per Pd, are from rougher runs with fewer k-points, on the structure to which parallel spins first relaxed. With the two compared states relaxed and with the full k-points, this state lies 73 meV per Pd below parallel spins. The list leaves out further states, from −38 up. In the list, the state at 0 is a metal.", "Parallel spins gain 57 meV per Pd when they are relaxed from the opposed order's symmetrised structure, with the net moment held at 2 μB in the primitive cell, instead of the 0.6 that they had reached freely. That shifts atoms by up to 0.24 Å, and the gain includes any tilts or other moves that come with it. The comparison of the orders is with that state.", "Without a U, the gap in r²SCAN of a compound with moments on an open d shell can be several times too narrow."]}}